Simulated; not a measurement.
{"formula": "SrMn2Sb2", "space_group": "P-3m1", "property": "pair of antisites", "of": {"defect": "Mn and Sr on each other's sites", "charge": 0}, "method": {"name": "r²SCAN+rVV10 supercell, relaxed in a fixed cell", "program": "dft", "known_error": "It wasn't checked against measurement; in our tests larger cells changed it by up to 0.52 eV, and may change it by more where the two atoms aren't neighbours or leave their sites."}, "notes": ["Two nearby atoms of unlike elements, from among Mn, Sb and Sr, were exchanged in an antiferromagnetic supercell of 60 atoms that repeats every 11.9 Å, and all atoms were relaxed in the fixed cell.", "Only the neutral defect was calculated, though in a crystal with a gap a charged one may cost less.", "The values leave out spin–orbit coupling.", "The remaining notes are on the crystal's structure and ground state.", "Without a U, the gap in r²SCAN+rVV10 of a compound with moments on an open d shell can be several times too narrow.", "With spin–orbit coupling a gap in r²SCAN+rVV10 is usually too narrow, so it needn't be nearer the real one than the gap without.", "r²SCAN+rVV10 can choose the wrong magnetic order, or give one to a crystal that really has none."], "values": {"energy_to_exchange_two_nearby_atoms_eV": 2.96}, "structure": {"cell": {"a": 4.563, "c": 7.708}, "sites": [["Sr", "1a", 0, 0, 0], ["Mn", "2d", "1/3", "2/3", 0.3828], ["Sb", "2d", "1/3", "2/3", 0.7342]], "relaxed_in": "r²SCAN+rVV10", "starting_structure": "a calculated one from the Materials Project"}, "ground_state": {"method": "r²SCAN+rVV10", "program": "dft", "energy_above_hull_meV_per_atom": 0, "magnetic_order": "antiferromagnetic"}, "notes_on_the_results": {"notes": ["The cheapest pair that stays exchanged is Mn–Sr (3.96 Å), whose exchange takes 2.96 eV.", "The mean distance to the atoms that were nearest to each site goes from 2.77 to 3.09 Å with Sr on Mn's site (4 Sb, which end at 3.01 to 3.19 Å) and from 3.34 to 3.54 Å with Mn on Sr's site (6 Sb, which end at 2.70 to 4.57 Å). Those atoms are each site's nearest before the swap, and needn't be so afterwards. The distances that shorten by 0.4 Å or more, to under 3.6 Å, are 3 Mn–Sb from 3.34 to 2.71 Å, 2 Mn–Mn from 3.96 to 3.07 Å and 1 Mn–Mn from 3.96 to 3.15 Å. One Mn atom moves by 1.3 Å.", "The exchanged atoms' moments: Mn +4.2 μB, against +4.2 on its own site. Each is counted in a sphere whose size follows the atom's shortest bond, so part of a change can come from that. The crystal's gap in r²SCAN+rVV10 is 0.38 eV, and the swap leaves no level deep in it, and no free electrons or holes.", "A learned potential (PET-OMat) gave DFT its first guesses, and found no other low minimum by pushing the atoms around this pair, leaving aside any in which it goes back. Also relaxed: Mn–Sb (2.71 Å), 1.85 eV higher; Sb–Sr (3.34 Å) from its first guess, 2.50 eV higher; Sb–Sr (3.34 Å) from a pushed guess, 3.12 eV higher. Mn–Sb (2.78 Å) doesn't count, since on relaxing one of the two atoms goes back to its own site. But the exchange of Mn–Sb (2.78 Å) then leaves another defect, with an atom of Mn 2.7 Å from the nearest Mn site. That takes only about 1.5 eV, on the relaxation's k-points and with no further check, so the crystal may disorder more easily than its swap suggests."]}, "run_times": {"this_property": ["The learned potential PET-OMat, relaxations of a supercell with an antisite pair (60 atoms, 4 defect positions): 65 s on 16 vCPUs (AMD EPYC).", "r²SCAN+rVV10 relaxation in a fixed cell, 6 runs (60 atoms, 9 k-points, spin-polarised): from 3.4 min (6 steps) to 21 min (20 steps) on 16 vCPUs (Intel Xeon), summing to 57 min.", "r²SCAN+rVV10 single point, 8 runs (60 atoms, spin-polarised): from 57 s (9 k-points) to 9.1 min (32 k-points) on 16 vCPUs (Intel Xeon), summing to 27 min.", "r²SCAN+rVV10 single point, 2 runs (5 atoms, spin-polarised): 6 s (108 k-points) and 17 s (384 k-points) on 4 vCPUs (Intel Xeon).", "Together these used 23 vCPU-hours.", "Its runs, timed or not, include those on the perfect crystal."]}}